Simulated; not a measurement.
{"material": "amorphous SiO₂/largely crystalline HfO₂ with an oxide layer of 50% Be and 50% C, at 3.6×10¹⁴ cations/cm²", "family": "thinner and thicker dipole layers between amorphous silica and largely crystalline hafnia", "design": {"dopant": "Be", "codopant": "C", "share": 50, "cations": 4}, "added_cations_1e14_per_cm2": {"Be": 1.81, "C": 1.81}, "method": "Learned potentials made this structure. NEP89 quenched the two films, and PET-MAD relaxed them, and then, with every mass set to 25 u, melted the middle of the stack at 5000 K, held it at 3200 K for 4.5 ps, cooled it to 1400 K in 9 ps and then to 100 K, and relaxed it. r²SCAN at 500 eV (PAW, Γ point, dipole correction) then relaxed it for up to 12 steps, towards 0.12 eV/Å. Atoms tagged 0 stayed where the potentials put them, and those tagged 2 moved as one body. The undoped stacks' and crystalline oxides' values were calculated beforehand in the DFT code, with the same PAW files. A threshold shift is the vacuum step of a blank, which is the same stack with a layer of HfO₂, less this stack's. In trials with C alone, at eight cations a cell, no chain of bonds joined the silica to the hafnia in 12 of 16 cells. The shift of such a cell is that of two separate faces with the oxide between them, and not of a bonded gate stack. About half of the carbon was free CO₂. The blank's layer has as many cations as this one. What HSE06 adds to the blank is taken from a blank with eight. No cell was tested for whether bonds still join the silica to the hafnia.", "check_against_measurements": "At this dose the method failed its check. With La, Al and Y, mean shifts from the blank were 0.165 V off, where predicting no shift gives 0.166, though the three came out in the measured order. From the stack with no layer, which wasn't the check's zero, they were 0.05 V off. The measured values were interpolated or scaled from other doses, and the other elements and quantities are unchecked at this one. No measured shift was compared for Be. No measured shift was compared for C.", "limits": "There is no silicon channel, gate metal or fixed charge, and the layer was put at the interface by hand. The potentials have no explicit long-range electrostatics. PET-MAD's energies favour large dipoles more than r²SCAN's do, so it probably exaggerates differences between layers. The slab's free faces can set its gap. The melt's height is fixed by an assumed volume for each oxide, which the added thickness mostly repeats.", "note": "This is one small glass. Its step scatters from glass to glass by 0.6 to 1.2 V, depending on the layer, so only the mean of many is a prediction. A state's shares are as the DFT code divides it among the atoms, and another division would give other shares.", "zero_of_the_shifts": "The blank only adds HfO₂ to HfO₂, which should shift nothing, yet its vacuum step lies 0.21 ± 0.05 V from that of the stack with no layer, for an unknown cause. So the zero of these shifts is unsure by about that much, and those from the blank were mostly more negative than the measured ones. This layer's mean shift is negative from the blank and positive from the stack with no layer, so the calculation doesn't show which way it moves a threshold.", "threshold_shift_of_all_cells_V": {"mean": -0.078, "standard_error": 0.097, "cells": 120, "mean_from_the_stack_with_no_layer": 0.145}, "r2SCAN": {"vacuum_step_hafnia_less_silica_eV": -0.444, "slab_gap_eV": 4.186, "highest_filled_state_shares": {"O": 0.96, "Si": 0.0, "Hf": 0.04, "Be": 0.0, "C": 0.0}, "lowest_empty_state_shares": {"O": 0.4, "Si": 0.01, "Hf": 0.58, "Be": 0.0, "C": 0.0}, "threshold_shift_V": -1.171, "largest_force_left_eV_per_angstrom": 1.835, "dopants": {"Be": {"effective_coordination_number": 3.27, "oxygen_bond_angstrom": 1.599, "share_of_its_oxygens_on_Si": 1.0, "share_of_its_oxygens_on_Hf": 0.33}, "C": {"effective_coordination_number": 2.0, "oxygen_bond_angstrom": 1.173, "share_of_its_oxygens_on_Si": 0.0, "share_of_its_oxygens_on_Hf": 0.0}}, "Si_O_Si_bridges": 42, "oxygens_on_one_Si": 12, "O_O_bonds": 0}, "structure_from_the_learned_potentials": {"cell_angstrom": [10.5, 10.5, 28.0], "elements": "O O Si O O O O Si O O O Si O O O Si O Si Si O O O O O O O Si O Si Si O O O Si O O Si O Si O Si O O O O Si O O Si O Si O O O O Si O O Si O O Si Si O O Si Si O Si Si O O O O Hf O O O O O O O O O Hf Hf O Hf Hf O O Hf O Hf O O O Hf O Hf Hf O O O O O O Hf Hf O O O Hf Hf O O Hf O Hf O O Hf O O O Hf O O O O Hf Hf O Hf O O O Hf O O O O Hf Hf O Be O O O O C C O Be", "tags": "1000100110000110010010110010011010101111100110011111001110000100111100112212111222122212111221121121212122212211121212112222122111122211211121211111111111", "positions_angstrom": [[6.494, 9.468, 9.896], [10.329, 9.98, 5.581], [3.38, 1.358, 6.284], [6.757, 5.049, 8.478], [0.802, 9.466, 10.11], [6.169, 8.656, 5.78], [4.841, 9.188, 7.963], [3.188, 9.674, 15.616], [3.351, 7.034, 12.254], [3.032, 5.545, 5.356], [8.821, 7.913, 5.657], [7.364, 7.682, 6.324], [7.902, 3.769, 6.509], [8.025, 7.484, 10.355], [2.853, 2.471, 10.397], [0.332, 0.782, 6.399], [10.494, 8.426, 7.689], [4.003, 2.14, 9.316], [10.331, 9.633, 8.778], [9.469, 2.91, 8.505], [8.962, 4.117, 10.88], [4.723, 3.605, 9.105], [4.828, 6.118, 10.086], [4.75, 0.777, 9.841], [10.488, 4.592, 6.801], [1.016, 7.548, 5.39], [10.084, 3.568, 9.841], [3.54, 8.05, 6.018], [9.413, 3.357, 6.944], [4.614, 7.306, 11.169], [7.323, 3.955, 13.423], [0.295, 0.471, 8.002], [0.209, 2.316, 10.632], [10.304, 8.426, 6.059], [2.554, 2.794, 15.31], [1.853, 0.997, 5.963], [1.143, 9.675, 11.693], [5.966, 7.535, 12.062], [3.109, 2.835, 11.963], [6.435, 4.336, 11.029], [0.25, 1.982, 12.201], [9.912, 2.078, 6.077], [6.963, 6.157, 6.02], [1.674, 2.653, 12.783], [0.728, 4.626, 9.277], [3.625, 4.202, 6.122], [1.872, 6.428, 7.521], [0.929, 5.694, 12.126], [7.696, 8.625, 9.285], [4.143, 8.651, 10.405], [5.689, 4.775, 9.678], [0.255, 0.374, 12.298], [3.558, 1.579, 7.891], [3.666, 2.724, 5.432], [2.251, 5.519, 14.249], [4.971, 9.717, 9.49], [6.771, 0.74, 13.891], [4.324, 0.111, 5.817], [2.386, 6.914, 6.037], [5.187, 4.408, 6.489], [7.48, 7.823, 7.923], [7.589, 7.482, 11.915], [4.714, 9.126, 6.362], [2.556, 3.998, 7.345], [2.69, 9.894, 12.303], [7.764, 4.433, 11.956], [2.454, 5.641, 12.63], [4.137, 1.824, 12.588], [6.7, 4.818, 6.866], [1.29, 4.928, 7.757], [8.17, 5.999, 12.327], [8.818, 9.764, 9.218], [6.381, 5.628, 22.58], [1.131, 8.382, 20.82], [1.174, 5.519, 18.46], [1.123, 5.655, 20.628], [8.54, 7.453, 18.196], [1.881, 9.979, 16.55], [3.393, 4.44, 12.083], [4.635, 8.384, 20.808], [4.634, 0.409, 20.623], [6.382, 0.378, 22.576], [0.622, 7.204, 17.469], [2.879, 5.63, 22.574], [9.884, 9.502, 21.117], [8.13, 1.665, 22.212], [2.884, 4.538, 18.909], [8.13, 6.914, 22.21], [1.246, 10.498, 18.402], [6.294, 9.503, 18.913], [0.197, 7.573, 14.961], [4.631, 1.667, 22.206], [4.63, 3.133, 20.817], [4.624, 8.484, 18.32], [9.714, 5.213, 14.359], [9.881, 8.067, 22.644], [2.832, 8.313, 14.677], [9.596, 2.858, 17.62], [6.379, 8.07, 22.632], [4.699, 5.187, 18.048], [4.631, 6.919, 22.201], [7.777, 6.749, 15.447], [6.379, 2.82, 22.641], [8.268, 4.5, 16.993], [1.127, 3.13, 20.817], [9.878, 5.625, 22.58], [8.137, 8.379, 20.819], [10.057, 6.844, 13.191], [9.876, 4.249, 21.11], [9.878, 2.818, 22.637], [10.07, 2.68, 15.777], [9.907, 4.557, 18.926], [7.772, 5.718, 18.568], [2.878, 4.25, 21.11], [8.204, 1.575, 17.985], [2.884, 8.069, 22.631], [1.899, 6.792, 15.876], [9.884, 0.377, 22.589], [0.494, 3.787, 14.536], [5.501, 4.891, 16.234], [2.879, 2.819, 22.637], [2.884, 9.502, 21.106], [8.137, 0.404, 20.632], [4.632, 5.654, 20.624], [1.236, 4.885, 16.531], [1.129, 1.666, 22.209], [2.886, 0.378, 22.574], [4.446, 9.282, 16.574], [6.695, 2.395, 15.512], [9.994, 9.716, 18.945], [7.267, 4.851, 15.286], [6.381, 4.251, 21.111], [8.128, 3.126, 20.817], [1.128, 6.916, 22.208], [6.297, 4.348, 18.997], [5.877, 6.803, 18.341], [8.129, 5.654, 20.628], [9.19, 7.802, 16.368], [3.598, 0.326, 14.618], [2.941, 9.462, 19.006], [1.127, 0.407, 20.628], [0.741, 1.85, 18.152], [6.388, 9.502, 21.106], [8.114, 10.182, 18.333], [3.318, 6.784, 17.455], [2.531, 8.443, 13.097], [0.988, 8.282, 12.524], [8.627, 8.304, 12.802], [9.797, 2.743, 13.193], [8.54, 9.612, 16.496], [3.25, 2.565, 16.207], [6.733, 1.573, 14.68], [3.939, 2.379, 17.114], [3.546, 0.527, 13.135]]}, "structure_after_r2SCAN": {"cell_angstrom": [10.5, 10.5, 28.0], "elements": "O O Si O O O O Si O O O Si O O O Si O Si Si O O O O O O O Si O Si Si O O O Si O O Si O Si O Si O O O O Si O O Si O Si O O O O Si O O Si O O Si Si O O Si Si O Si Si O O O O Hf O O O O O O O O O Hf Hf O Hf Hf O O Hf O Hf O O O Hf O Hf Hf O O O O O O Hf Hf O O O Hf Hf O O Hf O Hf O O Hf O O O Hf O O O O Hf Hf O Hf O O O Hf O O O O Hf Hf O Be O O O O C C O Be", "tags": "1000100110000110010010110010011010101111100110011111001110000100111100112212111222122212111221121121212122212211121212112222122111122211211121211111111111", "positions_angstrom": [[6.508, 9.379, 9.924], [10.329, 9.98, 5.581], [3.38, 1.358, 6.284], [6.757, 5.049, 8.478], [0.812, 9.407, 10.088], [6.169, 8.656, 5.78], [4.841, 9.188, 7.963], [3.363, 9.316, 15.534], [3.365, 6.907, 12.159], [3.032, 5.545, 5.356], [8.821, 7.913, 5.657], [7.364, 7.682, 6.324], [7.902, 3.769, 6.509], [8.098, 7.445, 10.398], [2.902, 2.341, 10.399], [0.332, 0.782, 6.399], [10.494, 8.426, 7.689], [4.053, 2.114, 9.304], [10.331, 9.633, 8.778], [9.469, 2.91, 8.505], [8.985, 4.072, 10.848], [4.723, 3.605, 9.105], [4.853, 6.115, 10.027], [4.864, 0.773, 9.787], [10.488, 4.592, 6.801], [1.016, 7.548, 5.39], [10.124, 3.531, 9.839], [3.54, 8.05, 6.018], [9.413, 3.357, 6.944], [4.636, 7.272, 11.133], [7.326, 3.695, 13.31], [0.295, 0.471, 8.002], [0.256, 2.271, 10.612], [10.304, 8.426, 6.059], [2.927, 2.745, 15.259], [1.853, 0.997, 5.963], [1.139, 9.568, 11.685], [5.987, 7.469, 12.033], [3.166, 2.685, 11.966], [6.441, 4.288, 10.99], [0.272, 1.886, 12.176], [9.912, 2.078, 6.077], [6.963, 6.157, 6.02], [1.725, 2.501, 12.774], [0.754, 4.602, 9.275], [3.625, 4.202, 6.122], [1.872, 6.428, 7.521], [0.989, 5.543, 12.115], [7.729, 8.57, 9.316], [4.156, 8.637, 10.403], [5.695, 4.763, 9.665], [0.251, 0.278, 12.258], [3.558, 1.579, 7.891], [3.666, 2.724, 5.432], [2.367, 5.321, 14.199], [5.009, 9.693, 9.491], [7.16, 0.668, 13.032], [4.324, 0.111, 5.817], [2.386, 6.914, 6.037], [5.187, 4.408, 6.489], [7.48, 7.823, 7.923], [7.617, 7.373, 11.954], [4.714, 9.126, 6.362], [2.556, 3.998, 7.345], [2.684, 9.776, 12.294], [7.773, 4.316, 11.912], [2.526, 5.491, 12.59], [4.17, 1.655, 12.6], [6.7, 4.818, 6.866], [1.29, 4.928, 7.757], [8.139, 5.867, 12.35], [8.82, 9.743, 9.225], [6.416, 4.854, 22.464], [1.166, 7.608, 20.704], [1.109, 5.08, 18.387], [1.158, 4.88, 20.512], [9.194, 6.347, 18.253], [2.015, 9.364, 16.448], [3.46, 4.29, 12.037], [4.67, 7.61, 20.692], [4.668, -0.365, 20.507], [6.416, -0.396, 22.46], [1.053, 6.981, 17.569], [2.913, 4.855, 22.458], [9.918, 8.728, 21.001], [8.164, 0.891, 22.097], [2.837, 4.069, 18.713], [8.165, 6.14, 22.094], [1.268, 9.655, 18.309], [6.403, 8.848, 18.828], [0.278, 7.287, 15.004], [4.666, 0.893, 22.09], [4.664, 2.358, 20.701], [4.741, 7.891, 18.151], [9.767, 5.001, 14.319], [9.916, 7.293, 22.529], [2.993, 8.025, 14.52], [9.783, 2.202, 17.445], [6.414, 7.295, 22.516], [4.762, 4.603, 18.04], [4.666, 6.145, 22.085], [7.751, 6.18, 15.698], [6.414, 2.045, 22.525], [8.341, 3.75, 16.852], [1.162, 2.356, 20.701], [9.913, 4.851, 22.464], [8.172, 7.605, 20.704], [10.106, 6.664, 13.214], [9.911, 3.475, 20.994], [9.912, 2.043, 22.522], [10.503, 2.259, 15.657], [10.036, 3.76, 18.803], [7.818, 4.956, 18.448], [2.912, 3.476, 20.994], [8.25, 1.075, 17.783], [2.919, 7.294, 22.515], [2.098, 6.591, 15.882], [9.919, -0.398, 22.473], [0.648, 3.648, 14.516], [5.57, 4.217, 16.23], [2.913, 2.044, 22.521], [2.919, 8.727, 20.99], [8.171, -0.371, 20.516], [4.667, 4.88, 20.508], [1.194, 4.708, 16.385], [1.164, 0.891, 22.093], [2.92, -0.397, 22.458], [4.615, 8.877, 16.477], [7.082, 1.737, 15.11], [9.952, 9.0, 18.85], [7.293, 4.315, 15.27], [6.416, 3.476, 20.995], [8.162, 2.352, 20.701], [1.163, 6.142, 22.093], [6.314, 3.603, 18.891], [6.084, 6.157, 18.323], [8.163, 4.879, 20.512], [9.299, 7.175, 16.461], [3.688, 0.07, 14.62], [3.022, 8.71, 18.891], [1.161, -0.367, 20.512], [0.755, 0.992, 18.042], [6.422, 8.728, 20.99], [8.128, 9.752, 18.334], [3.675, 6.306, 17.233], [2.556, 8.279, 13.022], [0.985, 8.158, 12.495], [8.642, 8.126, 12.915], [9.829, 2.656, 13.158], [8.456, 8.874, 16.602], [3.458, 2.142, 16.127], [7.124, 1.221, 14.048], [3.99, 1.629, 17.037], [3.568, 0.363, 13.149]]}, "run_times": ["melt and quench of 2 cells with the learned potential PET-MAD, 64 runs (154 atoms): 2,190 to 4,213 s each on 4 vCPUs (AMD EPYC, Intel Xeon).", "r²SCAN relaxation, 121 runs (154 atoms): 111 to 4,008 s each on 16 vCPUs (AMD EPYC, Intel Xeon).", "HSE06 single point, 4 runs (154 atoms): 328 to 388 s each on 16 vCPUs (AMD EPYC)."]}